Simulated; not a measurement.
{"formula": "Mn3FeIr12", "space_group": "P4/mmm", "property": "magnetocrystalline anisotropy and orbital moments", "method": {"name": "r²SCAN with spin–orbit coupling, in the projected form, by second variation, summed by tetrahedra", "program": "dft", "known_error": "On 20 ferromagnetic metals in our tests, given their measured structures and orders, it had the measured easy direction for 16 and the anisotropy constant within a factor of two for 10, but another order can reverse its sign. r²SCAN has no unique form for spins that can tilt. On 60 random magnets with small cells, in the DFT code but with smearing, older PAW data and coarser k-meshes, the spin–orbit part in its multicollinear form, which we trust less, differed from the projected form's by a median of 21%, and had the other sign for 6. In the projected form, second variation came within 10% of self-consistent runs for 56 of the 58 of those that had both."}, "notes": ["With so heavy an element, second variation can be a third off a self-consistent result.", "The anisotropy is for 0 K, and includes the dipolar energy. We haven't tested the orbital moments against measurements.", "The remaining notes are on the crystal's structure and ground state.", "r²SCAN puts the magnetic metals Cr, Fe and Co too low in energy beside many of their compounds, so one that has been made can seem unstable, most of all where that element is among its competing phases.", "r²SCAN can give a metal moments that are too large, or that the real one lacks, and can choose the wrong order."], "values": {"anisotropy_constant_MJ_per_m3": -4.43, "anisotropy_energy_meV_per_magnetic_atom": -1.5, "easy_plane_at_right_angles_to": "c", "direction_is_clear_of_the_k_point_error": true, "orbital_moments_μB": {"spins along c": {"Mn1": 0.072, "Mn2": 0.072, "Fe": 0.102, "Ir2": 0.013, "Ir3": 0.058, "Ir4": 0.004, "Ir5": 0.051}, "spins along [110]": {"Mn1": 0.076, "Mn2": 0.075, "Fe": 0.103, "Ir2": 0.005, "Ir3": 0.047, "Ir4": 0.004, "Ir5": 0.051}}}, "structure": {"cell": {"a": 3.813, "c": 15.296}, "sites": [["Mn", "1a", 0, 0, 0], ["Mn", "2g", 0, 0, 0.2511], ["Fe", "1b", 0, 0, 0.5], ["Ir", "1c", 0.5, 0.5, 0], ["Ir", "1d", 0.5, 0.5, 0.5], ["Ir", "2h", 0.5, 0.5, 0.2504], ["Ir", "4i", 0, 0.5, 0.1254], ["Ir", "4i", 0, 0.5, 0.376]], "relaxed_in": "r²SCAN", "starting_structure": "a calculated one from the Alexandria database"}, "ground_state": {"method": "r²SCAN", "program": "dft", "energy_above_hull_meV_per_atom": 25, "magnetic_order": "ferrimagnetic"}, "notes_on_the_results": {"notes": ["In the calculated order, spins are opposed in all of the Fe–Mn2 pairs at 3.81 Å and in none of the Fe–Fe pairs at 3.81 Å. An element's sites are numbered as they come in the structure. The real crystal's pattern can be another.", "Spin–orbit coupling is added to the collinear state by second variation. In r²SCAN the spin moments within atomic spheres are Mn1 3.43, Mn2 −3.44, Fe 3.20, Ir2 0.23, Ir3 0.06, Ir5 0.22 μB. The magnetic atoms are taken to be those of Mn1, Mn2 and Fe.", "The spins lie in the plane at right angles to c. Along c they cost 1.54 meV per magnetic atom more, so K = −4.43 MJ/m³, to within about 0.44 from the k-points and how they are summed. Within the plane, [110] is easier than a by 0.30 meV per magnetic atom.", "In meV per magnetic atom, the energy along [110] less that along c is made of −1.77 from spin–orbit coupling in second variation with smearing, +0.31 from removing the smearing and −0.08 from the dipolar fields between the atoms (without a sample's shape). Half the change in each element's spin–orbit energy is Mn −0.06, Fe +0.06, Ir −1.91. That splits what two elements cause together equally between them, and would add up to the first part if second order were exact.", "Orbital moments are means over a site's atoms, projected on orthogonalised (Löwdin) atomic orbitals, in second variation, and positive where parallel to the atom's spin.", "The dipolar part is summed over the spin density of the run without spin–orbit coupling. It leaves out each atom's field on itself, taking an atom to be all the points that lie nearest to it.", "In its projected form, r²SCAN sees the spin density only along the direction that is being tested, so a tilt of the spins away from that direction has no exchange field.", "The finest k-mesh has 5,400 points. The directions' energies are summed on it by tetrahedra, which have no smearing but converge more slowly with the k-mesh. The density, the spin and orbital moments and the elements' shares have a Gaussian smearing of 0.1 eV. The PAW data and the cutoff, of 627 eV, are the defaults of the DFT code."]}, "run_times": {"this_property": ["r²SCAN single point (16 atoms, 200 k-points, spin-polarised): 40 s on 8 vCPUs (Intel Xeon).", "NumPy and SciPy, dipolar sum over the spin density: 11 s on 8 vCPUs (Intel Xeon).", "r²SCAN single point with force-theorem magnetic anisotropy, continued from the converged state, 2 runs (16 atoms, 200 k-points, spin-polarised): 7.2 min (1,600-point k-mesh for the non-self-consistent bands) and 14 min (5,400-point k-mesh for the non-self-consistent bands) on 8 vCPUs (Intel Xeon).", "Together these used 2.9 vCPU-hours."]}}